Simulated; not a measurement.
{"formula": "BiSe2", "space_group": "C2/m", "property": "band gap", "method": {"name": "HSE06, without phonons or spin–orbit coupling, but for the values that name the coupling", "program": "dft", "known_error": "In our tests on 27 semiconductors to which it gave under 1 eV, HSE06 missed the measured gap by 0.2 eV on average."}, "notes": ["HSE06's band edges were sought on its k-mesh, at points where the ground state's bands lie at or near their edges, and where its own levels pointed to a narrower gap. So a place that symmetry doesn't fix is usually taken from those bands, and is only rough.", "The change that spin–orbit coupling makes to the gap is from HSE06 made self-consistent with it.", "In our tests on 16 gaps under 4 eV, HSE06 with the coupling was 0.2 eV narrower than measured on average, and it can be 1 eV narrower in an ionic crystal.", "Coordinates of k are in the reciprocal axes of the conventional cell.", "The remaining notes are on the crystal's structure and ground state.", "The ground state's two gaps alone don't show whether spin–orbit coupling has inverted the bands."], "caution": "The crystal's structure or ground state is in some doubt; see the notes after the results.", "structure": {"cell": {"a": 14.733, "b": 4.197, "c": 5.698, "beta": 108.32}, "sites": [["Bi", "4i", 0.1441, 0, 0.2386], ["Se", "4i", 0.2165, 0, 0.7373], ["Se", "4i", 0.4946, 0, 0.7031]], "relaxed_in": "r²SCAN+rVV10", "starting_structure": "a calculated one from the Alexandria database"}, "values": {"band_gap_eV": 0.79, "gap_type": "indirect", "valence_top_at": "near k = (0.39, 0.28, 0.23)", "conduction_bottom_at": "near k = (0, 0.41, 0.5)", "least_direct_gap_eV": 1.01, "least_direct_gap_at": "near k = (0, 0.41, 0.5)", "band_gap_with_spin_orbit_eV": 0.71, "least_direct_gap_with_spin_orbit_eV": 0.95}, "ground_state": {"method": "r²SCAN+rVV10", "program": "dft", "energy_above_hull_meV_per_atom": 40, "band_gap_eV": 0.45, "band_gap_with_spin_orbit_eV": 0.39, "magnetic_order": "none"}, "notes_on_the_results": {"notes": ["The remaining notes are on the crystal's structure and ground state.", "The crystal's relaxation began in space group P-1 with 6 atoms in the primitive cell, and ended within 0.03 Å of the higher symmetry of space group C2/m.", "Another structure of this formula, one from the Materials Project in space group C2/m too but with its atoms arranged differently, lies 25 meV per atom below the crystal."]}, "run_times": {"this_property": ["HSE06 single point with band energies, 3 runs (6 atoms): from 11 s (48 k-points, bands at 10 k-points) to 25 s (112 k-points, bands at 11 k-points) on 16 vCPUs (AMD EPYC), summing to 53 s.", "HSE06+SOC single point with band energies (6 atoms, 54 k-points, bands at 4 k-points): 63 s on 16 vCPUs (AMD EPYC).", "Together these used 31 vCPU-minutes."]}}